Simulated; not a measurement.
{"formula": "Ca6HfO8", "space_group": "Fm-3m", "property": "self-trapping of a carrier as a small polaron", "of": {"carrier": "electron"}, "method": {"name": "r²SCAN supercell at one k-point, searched from several distortions in PBEsol, with the carrier's self-interaction avoided by taking its energy from an orbital of the distorted, neutral cell and its forces from a run with a twentieth of it", "program": "VASP 6.6.1, with our DFT code for the permittivities", "known_error": "In 34 cases in oxides and halides, of which only three were free holes, it agreed with measurement on whether a carrier traps itself."}, "notes": ["A starting distortion around a single atom was calculated for Ca and Hf, and for no other element.", "The values leave out spin–orbit coupling.", "The remaining notes are on the crystal's structure and ground state.", "The gap in r²SCAN is typically 20 to 30% too narrow, by our tests."], "values": {"trapping_energy_eV": 0.0}, "structure": {"cell": {"a": 9.529}, "sites": [["Ca", "24d", 0, 0.25, 0.25], ["Hf", "4a", 0, 0, 0], ["O", "8c", 0.25, 0.25, 0.25], ["O", "24e", 0.2202, 0, 0]], "relaxed_in": "r²SCAN", "starting_structure": "a calculated one from the Materials Project"}, "ground_state": {"method": "r²SCAN", "program": "our DFT code", "energy_above_hull_meV_per_atom": 12, "magnetic_order": "none"}, "notes_on_the_results": {"notes": ["The supercell has 60 atoms, and its images lie 9.5 Å apart. In that cell, at one mean-value k-point, away from Γ, VASP relaxed three starting distortions with PBEsol, in which none bound the electron, and then the likeliest of them with r²SCAN. In r²SCAN, at that k-point, the undistorted cell's lowest empty orbital is 73% on Ca, 20% on Hf and 8% on O, counting only what lies within spheres about the atoms, which would miss much of it if it is s-like.", "No self-trapped electron was found. From the likeliest starting structure it spread too far to count as localised in both functionals, even when the forces that it exerts on the atoms were artificially increased. So the trapping energy is given as 0. A large polaron, wider than the cell, isn't ruled out."]}, "run_times": {"this_property": ["Our DFT code, r²SCAN single point (15 atoms, 4×4×4 k-mesh): 7 s on 4 vCPUs (AMD EPYC).", "Our DFT code, r²SCAN DFPT Γ-point phonons, permittivity and Born charges with their ground state (15 atoms, 4×4×4 k-mesh, further k-points of its own for the field's response): 23 s on 16 vCPUs (AMD EPYC).", "pydefect, finite-size charge corrections, 2 runs: 3 s each on 4 vCPUs (AMD EPYC)."]}}